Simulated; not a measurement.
{"formula": "TiAgZn4", "space_group": "P6/mmm", "property": "electric field gradients and quadrupole couplings", "method": {"name": "r²SCAN", "program": "dft", "known_error": "In our tests on 74 crystals, none a known magnet or with a U, 83 quadrupole couplings lay typically 10% from the measured ones, but small ones can be far off, and in four salts with nearly degenerate d orbitals Fe's Mössbauer splittings were mostly 1.6 to 3 times too large."}, "notes": ["The gradients are for atoms at rest. Vzz is the tensor's principal value of largest size. A coupling is the size of eQVzz/h, for the isotope's tabulated quadrupole moment Q (Stone, IAEA, INDC(NDS)-0833, 2021).", "The gradients are those of the magnetic state, whose order, uneven filling of the orbitals or slight distortion can give a site a gradient or an asymmetry that the structure's symmetry forbids. Where it makes a site's atoms differ, the largest is given. An NQR line leaves out the hyperfine field of that order, which would split it."], "caution": "Some of these results are doubtful; see the notes after them.", "values": {"sites": {"Ti": {"Vzz_1e21_V_per_m2": -3.21, "asymmetry": 0.0, "isotope": "49Ti", "quadrupole_coupling_size_MHz": 19.2, "highest_NQR_line_MHz": 4.11}, "Ag": {"Vzz_1e21_V_per_m2": -8.36, "asymmetry": 0.0}, "Zn": {"Vzz_1e21_V_per_m2": 5.76, "asymmetry": 0.0, "Vzz_axis": "along c", "isotope": "67Zn", "quadrupole_coupling_size_MHz": 17.0, "highest_NQR_line_MHz": 5.1}}}, "structure": {"cell": {"a": 4.25, "c": 5.802}, "sites": [["Ti", "1a", 0, 0, 0], ["Ag", "1b", 0, 0, 0.5], ["Zn", "4h", "1/3", "2/3", 0.2381]], "relaxed_in": "r²SCAN", "starting_structure": "a calculated one from the Alexandria database"}, "ground_state": {"method": "r²SCAN", "program": "dft", "energy_above_hull_meV_per_atom": 44, "magnetic_order": "ferromagnetic", "kind_of_order_is_decided_in_this_method": false}, "notes_on_the_results": {"notes": ["At Ti and Ag, a coarser mesh of k-points may change the gradient by up to a quarter, or by 0.04 × 10²¹ V/m² where it is small.", "The remaining notes are on the crystal's structure and ground state.", "The magnetic order is undecided, since the lowest states are too close to rank with confidence. DFT often gives a metal weak moments that the real one lacks, so this one's may not be real."]}, "run_times": {"this_property": ["r²SCAN single point with electric field gradients (6 atoms, 5,054 k-points, spin-polarised): 39 s on 16 vCPUs (AMD EPYC).", "r²SCAN single point with electric field gradients (6 atoms, 2,475 k-points, spin-polarised): 78 s on 4 vCPUs (AMD EPYC).", "Together these used 16 vCPU-minutes."]}}